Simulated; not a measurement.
{"formula": "SrLaCoO4", "space_group": "I4mm", "property": "surface energy and band edges", "of": {"face": "(1 0 3)", "terminations": ["O, with half a plane of O at 0.11 Å and La at 1.23 Å beneath it as cut", "half a plane of O, with Sr at 1.19 Å beneath it as cut"]}, "method": {"name": "r²SCAN+U (U = 2.3 eV on Co) on a slab", "program": "dft"}, "notes": ["The cut isn't flat, but goes round some atoms.", "The slab's two sides differ, so its energy and stress are their means, and any pair of numbers is in the order of the terminations.", "With a U, the d or f electrons at a face may have several states, and no other was sought.", "The slab is bare and stoichiometric. A learned potential (PET-OMat) chose its cut.", "The remaining notes are on the crystal's structure and ground state.", "In a compound of low-spin Fe, Co or Ni without moments, the gap in r²SCAN+U can be too wide as well as too narrow."], "caution": "Some of these results are doubtful; see the notes after them.", "values": {"mean_surface_energy_J_per_m2": null, "ionisation_energy_eV": null, "electron_affinity_eV": null}, "structure": {"cell": {"a": 3.801, "c": 12.308}, "sites": [["Sr", "2a", 0, 0, 0], ["La", "2a", 0, 0, 0.2797], ["Co", "2a", 0, 0, 0.6352], ["O", "2a", 0, 0, 0.4755], ["O", "2a", 0, 0, 0.7988], ["O", "4b", 0, 0.5, 0.1455]], "relaxed_in": "r²SCAN+U (U = 2.3 eV on Co)", "starting_structure": "a calculated one from the Materials Project", "slab": {"atoms": 42, "thickness_A": 16.7, "surface_cell": {"a": 3.8, "b": 8.6, "gamma": 102.8}}}, "ground_state": {"method": "r²SCAN+U", "program": "dft", "energy_above_hull_meV_per_atom": 6, "magnetic_order": "none"}, "notes_on_the_results": {"notes": ["As cut, the slab has an electric field inside, from a polar cut or from charge that passes between its sides, and it wasn't relaxed. Another termination of this face needn't have one. Such a field tilts a slab's levels, and makes its energy depend on its thickness. So its figures are unreliable, and none is given as a value.", "The cut breaks 15.7 Sr–O (2.61 to 2.70 Å), 9.4 Co–O (1.90 to 2.01 Å) and 9.4 La–O (2.52 to 2.70 Å) bonds per nm², for the two new faces together.", "The remaining notes are on the crystal's structure and ground state.", "The crystal lies 6 meV per atom above another structure of this formula, one from our own calculations in space group C2/m."], "on_the_method": {"known_error": "None applies, since it gives no value."}}, "run_times": {"this_property": ["The learned potential PET-OMat, first guess at the structure, which DFT may not use (7 atoms): 12 s on 4 vCPUs (AMD EPYC).", "The learned potential PET-OMat, screening and relaxations of candidate slabs, 5 runs (at most 128 atoms): from 45 s (1 face) to 5.8 min (13 faces) on 16 vCPUs (AMD EPYC), summing to 11 min.", "r²SCAN+U single point, 16 runs: from 14 s (7 atoms, 144 k-points) to 4.3 min (7 atoms, 2,673 k-points) on 4 vCPUs (Intel Xeon), summing to 22 min.", "r²SCAN+U single point, 22 runs: from 23 s (42 atoms, 18 k-points, cell with vacuum) to 12 min (112 atoms, 54 k-points, cell with vacuum) on 16 vCPUs, summing to 64 min.", "r²SCAN+U relaxation in a fixed cell, 8 runs (cell with vacuum): from 22 s (42 atoms, 9 k-points, 5 steps) to 9.0 min (112 atoms, 12 k-points, 8 steps) on 16 vCPUs, summing to 30 min.", "r²SCAN+U single point with band energies, 3 runs (cell with vacuum): from 56 s (42 atoms, 12 k-points, bands at 29 k-points) to 27 min (112 atoms, 54 k-points, bands at 17 k-points) on 16 vCPUs, summing to 33 min.", "r²SCAN+U single point with band energies, 2 runs (7 atoms, bands at 1 k-point): 8 s (72 k-points) and 9 s (147 k-points) on 4 vCPUs (Intel Xeon).", "HSE06 single point with band energies (7 atoms, 147 k-points, bands at 4 k-points): 15 s on 16 vCPUs (Intel Xeon).", "HSE06 single point, 3 runs (cell with vacuum): from 67 s (28 atoms, 6 k-points) to 6.8 min (70 atoms, 6 k-points) on 16 vCPUs (Intel Xeon), summing to 14 min.", "Together these used 42 vCPU-hours.", "These runs were for 8 cuts of its faces together."]}}